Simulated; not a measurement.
{"formula": "Zr2AsN", "space_group": "P6_3/mmc", "property": "electric field gradients and quadrupole couplings", "method": {"name": "r²SCAN", "program": "dft", "known_error": "In our tests on 74 crystals, 83 quadrupole couplings of various elements lay typically 10% from the measured ones, and within 25% four times in five, though small ones can be far off."}, "notes": ["The gradients are for atoms at rest. Vzz is the tensor's principal value of largest size. A coupling is the size of eQVzz/h, for the isotope's tabulated quadrupole moment Q (Stone, IAEA, INDC(NDS)-0833, 2021)."], "caution": "Some of these results are doubtful; see the notes after them.", "values": {"sites": {"Zr": {"Vzz_1e21_V_per_m2": -0.29, "asymmetry": 0.0, "isotope": "91Zr", "quadrupole_coupling_size_MHz": 1.25, "highest_NQR_line_MHz": 0.374}, "As": {"Vzz_1e21_V_per_m2": -1.53, "asymmetry": 0.0, "Vzz_axis": "along c", "isotope": "75As", "quadrupole_coupling_size_MHz": 11.5, "highest_NQR_line_MHz": 5.77}, "N": {"Vzz_1e21_V_per_m2": -0.21, "asymmetry": 0.0, "isotope": "14N", "quadrupole_coupling_size_MHz": 0.103, "highest_NQR_line_MHz": 0.077}}}, "structure": {"cell": {"a": 3.454, "c": 12.274}, "sites": [["Zr", "4f", "1/3", "2/3", 0.5976], ["As", "2c", "1/3", "2/3", 0.25], ["N", "2a", 0, 0, 0]], "relaxed_in": "r²SCAN", "starting_structure": "a calculated one from the Open Quantum Materials Database"}, "ground_state": {"method": "r²SCAN", "program": "dft", "energy_above_hull_meV_per_atom": 106, "magnetic_order": "none"}, "notes_on_the_results": {"notes": ["By Löwdin's projections, As's p orbital along the axis of Vzz holds 1.33 electrons, and the two across it 1.28 each on average. These counts move charge from anions to cations, so they compare only between sites with like neighbours, and to about 0.03 electron. In our tests an imbalance of under 0.2 electron followed the gradient poorly.", "At Zr and N, a coarser mesh of k-points may change the gradient by up to a quarter, or by 0.04 × 10²¹ V/m² where it is small."]}, "run_times": {"this_property": ["r²SCAN single point with electric field gradients (8 atoms, 4,032 k-points): 28 s on 16 vCPUs (Intel Xeon).", "r²SCAN single point with electric field gradients (8 atoms, 1,944 k-points): 45 s on 4 vCPUs (Intel Xeon).", "r²SCAN single point (8 atoms, 784 k-points): 20 s on 4 vCPUs (Intel Xeon).", "Together these used 12 vCPU-minutes."]}}